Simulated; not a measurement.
{"material": "amorphous SiO₂/largely crystalline HfO₂ with an oxide layer of 75% Dy and 25% Tl", "family": "dipole layers between amorphous silica and largely crystalline hafnia", "design": {"dopant": "Tl", "codopant": "Dy", "share": 75}, "added_cations_1e14_per_cm2": {"Dy": 5.44, "Tl": 1.81}, "method": "Learned potentials made this structure. NEP89 quenched the two films, and PET-MAD relaxed them, and then, with every mass set to 25 u, melted the middle of the stack at 5000 K, held it at 3200 K for 4.5 ps, cooled it to 1400 K in 9 ps and then to 100 K, and relaxed it. r²SCAN in our DFT code at 500 eV (PAW, Γ point, dipole correction) then relaxed it for up to 12 steps, towards 0.12 eV/Å. Atoms tagged 0 stayed where the potentials put them, and those tagged 2 moved as one body. The undoped stacks' and crystalline oxides' values were calculated beforehand in our DFT code, with the same PAW files. A threshold shift is the vacuum step of a blank, which is the same stack with a layer of HfO₂, less this stack's. The learned potential is poor for open 4f shells, so it melted Y in place of Dy, and only the DFT relaxation tells the two apart. There Dy is trivalent, with its 4f electrons held in the core, so their levels are left out of the gap.", "check_against_measurements": "This method missed its check: for six elements, differences between mean shifts were 0.32 V off, where 0.25 was allowed and predicting no change gives 0.44. That supports a large change's direction, and not its size. The other quantities are unchecked. Measured with Dy alone, in other stacks: about −0.25 V from a 1 nm cap, of which an unknown share reached the interface (Van Elshocht et al., Journal of Vacuum Science and Technology B 27, 209, 2009). No measured shift was compared for Tl.", "limits": "There is no silicon channel, gate metal or fixed charge, and the layer was put at the interface by hand. The potentials have no explicit long-range electrostatics. PET-MAD's energies favour large dipoles more than r²SCAN's do, so it probably exaggerates differences between layers. The slab's free faces can set its gap. The melt's height is fixed by an assumed volume for each oxide, which the added thickness mostly repeats.", "note": "This is one small glass. Its step scatters from glass to glass by 0.6 to 1.2 V, depending on the layer, so only the mean of many is a prediction. A state's shares are as our DFT code divides it among the atoms, and another division would give other shares.", "caution": "Some of these results are doubtful; see the notes after them.", "zero_of_the_shifts": "The blank only adds HfO₂ to HfO₂, which should shift nothing, yet its vacuum step lies 0.26 ± 0.05 V from that of the stack with no layer, for an unknown cause. So the zero of these shifts is unsure by about that much, and those from the blank were mostly more negative than the measured ones.", "threshold_shift_of_all_cells_V": {"mean": -0.504, "standard_error": 0.078, "cells": 124, "mean_from_the_stack_with_no_layer": -0.222}, "r2SCAN": {"vacuum_step_hafnia_less_silica_eV": -0.024, "slab_gap_eV": 2.858, "highest_filled_state_shares": {"O": 0.91, "Si": 0.0, "Hf": 0.05, "Dy": 0.0, "Tl": 0.03}, "lowest_empty_state_shares": {"O": 0.45, "Si": 0.46, "Hf": 0.0, "Dy": 0.0, "Tl": 0.09}, "threshold_shift_V": -1.364, "largest_force_left_eV_per_angstrom": 0.078, "dopants": {"Dy": {"effective_coordination_number": 5.19, "oxygen_bond_angstrom": 2.253, "share_of_its_oxygens_on_Si": 0.42, "share_of_its_oxygens_on_Hf": 0.62}, "Tl": {"effective_coordination_number": 5.27, "oxygen_bond_angstrom": 2.739, "share_of_its_oxygens_on_Si": 0.92, "share_of_its_oxygens_on_Hf": 0.17}}, "Si_O_Si_bridges": 42, "oxygens_on_one_Si": 12, "O_O_bonds": 0}, "structure_from_the_learned_potentials": {"cell_angstrom": [10.5, 10.5, 29.0], "elements": "O O O Si O O Si Si O O O O O O Si O O Si Si O O O Si O O Si Si Si Si O O O Si Si O O O O O O O O O Si O Si O O O O O O Si Si Si O Si O Si O Si O O Si O Si Si O O O O O O O Hf O O O Hf O O O Hf O O O O Hf Hf Hf O Hf Hf Hf O Hf Hf O Hf O Hf Hf O O O Hf Hf O O O O O Hf O O O Hf O O O Hf Hf O Hf O Hf Hf O O O O O O O O O Hf O O O O O O O O Dy O Dy O Tl O O O O Dy Tl O O Dy Dy Dy O", "tags": "001010111011001110000110000011110101011110001100110011000111111100001100212122211211121222112121112111212212211112122212222121111112221122221212111111111111111111", "positions_angstrom": [[1.993, 1.491, 8.889], [4.124, 2.274, 7.493], [2.095, 8.463, 12.243], [9.264, 4.665, 5.968], [8.455, 8.96, 10.139], [5.684, 2.677, 5.461], [4.758, 9.579, 9.525], [3.916, 3.714, 11.272], [8.152, 1.066, 10.31], [8.797, 4.752, 7.523], [7.22, 8.277, 12.424], [0.745, 8.564, 9.845], [2.145, 7.383, 7.953], [10.11, 0.345, 8.645], [6.59, 4.943, 10.733], [9.4, 7.046, 13.364], [3.55, 3.459, 9.749], [0.971, 0.713, 7.882], [4.201, 2.12, 5.887], [4.209, 0.537, 5.525], [8.827, 8.846, 5.978], [4.561, 2.433, 12.052], [8.648, 10.381, 9.277], [0.707, 1.694, 6.599], [6.186, 9.282, 5.957], [2.077, 8.446, 6.72], [9.853, 7.606, 6.288], [4.667, 9.713, 6.346], [4.943, 0.824, 12.014], [1.554, 5.862, 13.705], [7.262, 3.631, 11.472], [6.588, 4.57, 9.146], [0.854, 7.152, 8.917], [8.488, 2.554, 11.002], [7.365, 2.613, 7.592], [5.072, 4.904, 11.385], [4.688, 10.034, 7.934], [3.393, 8.825, 9.995], [1.226, 3.266, 14.248], [1.711, 6.494, 10.218], [3.863, 10.354, 12.669], [10.065, 7.369, 7.914], [2.804, 2.816, 5.314], [7.881, 3.848, 8.51], [5.036, 0.413, 10.434], [6.97, 1.153, 14.334], [1.689, 9.894, 7.325], [1.978, 3.761, 7.591], [9.446, 2.44, 12.251], [7.32, 6.407, 10.732], [3.549, 8.567, 6.045], [7.71, 10.076, 7.981], [2.606, 9.594, 13.358], [2.218, 4.418, 13.682], [2.926, 2.761, 8.46], [8.186, 3.61, 5.295], [1.425, 3.113, 6.205], [5.921, 8.514, 9.952], [7.814, 7.228, 13.589], [8.52, 0.619, 14.449], [7.231, 8.07, 10.801], [7.143, 2.765, 14.393], [6.306, 0.744, 12.88], [2.094, 8.145, 10.68], [9.304, 6.249, 5.552], [7.235, 2.443, 5.97], [7.643, 9.903, 6.371], [7.726, 0.898, 5.679], [8.944, 3.382, 9.648], [2.648, 4.178, 12.115], [0.268, 4.088, 5.635], [0.856, 7.983, 5.736], [8.248, 4.775, 23.652], [9.333, 8.302, 20.015], [1.703, 3.022, 23.276], [0.46, 1.559, 16.091], [8.245, 1.276, 23.648], [0.232, 10.023, 21.891], [9.618, 8.272, 22.178], [4.083, 1.331, 19.892], [3.177, 1.215, 16.044], [0.23, 3.024, 21.889], [5.421, 8.182, 18.553], [9.236, 10.349, 17.944], [9.163, 4.828, 20.014], [2.955, 10.03, 21.693], [4.129, 8.249, 20.137], [1.704, 10.023, 23.279], [1.704, 6.522, 23.272], [6.955, 6.522, 23.28], [4.126, 9.725, 18.075], [2.849, 2.907, 19.59], [4.37, 8.275, 22.175], [2.666, 9.948, 19.52], [2.998, 8.275, 23.645], [7.984, 10.008, 19.505], [8.252, 6.718, 19.56], [6.825, 8.283, 19.992], [6.951, 3.022, 23.277], [1.27, 5.043, 16.6], [8.027, 2.875, 19.579], [0.097, 4.667, 18.162], [0.555, 1.274, 23.705], [6.716, 3.966, 18.648], [2.998, 4.772, 23.643], [9.618, 1.273, 22.177], [0.163, 1.235, 18.381], [5.807, 8.277, 23.705], [5.48, 3.022, 21.887], [1.511, 10.289, 17.834], [9.343, 1.223, 20.078], [9.39, 2.975, 18.077], [1.561, 10.209, 15.803], [2.957, 6.524, 21.689], [4.013, 6.625, 18.078], [5.483, 6.525, 21.89], [4.365, 1.272, 22.177], [0.557, 4.776, 23.702], [9.338, 6.269, 17.77], [8.206, 10.023, 21.694], [6.953, 10.023, 23.277], [9.616, 4.773, 22.177], [8.248, 8.273, 23.65], [5.084, 4.85, 18.03], [0.557, 8.27, 23.703], [2.698, 6.605, 19.648], [2.235, 2.92, 16.137], [6.644, 6.509, 18.159], [9.312, 4.757, 15.316], [1.543, 1.223, 19.911], [6.805, 9.458, 17.757], [8.205, 6.523, 21.694], [0.232, 6.522, 21.883], [5.806, 4.773, 23.702], [6.876, 1.239, 19.184], [1.498, 4.979, 19.552], [4.369, 4.773, 22.173], [5.804, 1.272, 23.703], [2.951, 3.019, 21.69], [2.997, 1.275, 23.653], [4.129, 4.681, 19.991], [8.202, 3.027, 21.693], [1.648, 8.207, 19.534], [5.484, 10.024, 21.884], [6.273, 0.563, 15.649], [9.601, 2.712, 14.512], [3.485, 4.095, 14.664], [5.15, 1.007, 17.527], [1.434, 0.158, 13.704], [9.862, 9.936, 12.508], [5.735, 4.806, 16.106], [3.931, 3.182, 17.716], [6.938, 5.862, 13.646], [7.684, 7.751, 15.154], [0.249, 6.591, 15.242], [10.268, 5.361, 11.812], [2.869, 8.946, 14.808], [1.442, 2.892, 18.053], [5.625, 4.236, 14.03], [8.375, 9.63, 16.115], [7.666, 5.755, 16.247], [0.025, 8.852, 15.693]]}, "structure_after_r2SCAN": {"cell_angstrom": [10.5, 10.5, 29.0], "elements": "O O O Si O O Si Si O O O O O O Si O O Si Si O O O Si O O Si Si Si Si O O O Si Si O O O O O O O O O Si O Si O O O O O O Si Si Si O Si O Si O Si O O Si O Si Si O O O O O O O Hf O O O Hf O O O Hf O O O O Hf Hf Hf O Hf Hf Hf O Hf Hf O Hf O Hf Hf O O O Hf Hf O O O O O Hf O O O Hf O O O Hf Hf O Hf O Hf Hf O O O O O O O O O Hf O O O O O O O O Dy O Dy O Tl O O O O Dy Tl O O Dy Dy Dy O", "tags": "001010111011001110000110000011110101011110001100110011000111111100001100212122211211121222112121112111212212211112122212222121111112221122221212111111111111111111", "positions_angstrom": [[1.993, 1.491, 8.889], [4.124, 2.274, 7.493], [2.117, 8.454, 12.225], [9.264, 4.665, 5.968], [8.448, 8.95, 10.115], [5.684, 2.677, 5.461], [4.742, 9.584, 9.512], [3.882, 3.74, 11.252], [8.143, 1.064, 10.3], [8.797, 4.752, 7.523], [7.104, 8.32, 12.356], [0.748, 8.566, 9.836], [2.145, 7.383, 7.953], [10.11, 0.345, 8.645], [6.571, 4.946, 10.704], [9.281, 7.091, 13.281], [3.552, 3.486, 9.723], [0.971, 0.713, 7.882], [4.201, 2.12, 5.887], [4.209, 0.537, 5.525], [8.827, 8.846, 5.978], [4.481, 2.439, 12.032], [8.647, 10.381, 9.275], [0.707, 1.694, 6.599], [6.186, 9.282, 5.957], [2.077, 8.446, 6.72], [9.853, 7.606, 6.288], [4.667, 9.713, 6.346], [4.917, 0.843, 11.975], [1.42, 5.915, 13.602], [7.232, 3.624, 11.423], [6.582, 4.583, 9.115], [0.854, 7.152, 8.917], [8.472, 2.557, 10.983], [7.365, 2.613, 7.592], [5.056, 4.908, 11.354], [4.688, 10.034, 7.934], [3.384, 8.831, 9.974], [1.141, 3.32, 14.148], [1.731, 6.498, 10.207], [3.897, 10.333, 12.661], [10.065, 7.369, 7.914], [2.804, 2.816, 5.314], [7.881, 3.848, 8.51], [5.009, 0.429, 10.399], [6.913, 1.236, 14.251], [1.689, 9.894, 7.325], [1.978, 3.761, 7.591], [9.437, 2.485, 12.223], [7.29, 6.416, 10.7], [3.549, 8.567, 6.045], [7.71, 10.076, 7.981], [2.603, 9.609, 13.318], [2.124, 4.487, 13.612], [2.926, 2.761, 8.46], [8.186, 3.61, 5.295], [1.425, 3.113, 6.205], [5.91, 8.514, 9.878], [7.698, 7.276, 13.51], [8.453, 0.698, 14.382], [7.201, 8.078, 10.749], [7.079, 2.842, 14.292], [6.307, 0.799, 12.785], [2.097, 8.139, 10.668], [9.304, 6.249, 5.552], [7.235, 2.443, 5.97], [7.643, 9.903, 6.371], [7.726, 0.898, 5.679], [8.943, 3.371, 9.631], [2.616, 4.243, 12.062], [0.268, 4.088, 5.635], [0.856, 7.983, 5.736], [8.062, 4.796, 23.508], [9.152, 8.312, 19.86], [1.518, 3.043, 23.132], [0.344, 1.602, 15.963], [8.06, 1.297, 23.504], [0.046, 10.044, 21.747], [9.433, 8.294, 22.034], [3.923, 1.366, 19.724], [3.048, 1.265, 15.951], [0.044, 3.046, 21.745], [5.255, 8.212, 18.409], [9.104, 10.359, 17.824], [9.018, 4.844, 19.861], [2.769, 10.051, 21.549], [3.956, 8.274, 19.986], [1.518, 10.044, 23.135], [1.519, 6.543, 23.128], [6.769, 6.544, 23.136], [3.972, 9.761, 17.938], [2.68, 2.939, 19.461], [4.185, 8.296, 22.031], [2.506, 9.966, 19.385], [2.813, 8.296, 23.501], [7.823, 10.024, 19.368], [8.074, 6.735, 19.426], [6.645, 8.31, 19.85], [6.765, 3.044, 23.133], [1.131, 5.104, 16.501], [7.868, 2.904, 19.453], [-0.08, 4.695, 18.043], [0.37, 1.295, 23.561], [6.482, 4.052, 18.751], [2.813, 4.794, 23.499], [9.432, 1.294, 22.033], [0.003, 1.268, 18.26], [5.621, 8.298, 23.561], [5.294, 3.043, 21.743], [1.354, 10.32, 17.705], [9.182, 1.248, 19.935], [9.197, 3.0, 17.908], [1.44, 10.264, 15.701], [2.771, 6.546, 21.545], [3.85, 6.656, 17.928], [5.297, 6.546, 21.746], [4.18, 1.294, 22.033], [0.372, 4.797, 23.558], [9.175, 6.311, 17.638], [8.02, 10.045, 21.55], [6.768, 10.044, 23.133], [9.43, 4.795, 22.034], [8.063, 8.294, 23.506], [4.931, 4.894, 17.933], [0.372, 8.292, 23.559], [2.529, 6.632, 19.506], [2.127, 2.976, 16.055], [6.479, 6.535, 18.007], [9.211, 4.843, 15.205], [1.38, 1.252, 19.778], [6.65, 9.49, 17.617], [8.019, 6.544, 21.55], [0.047, 6.544, 21.739], [5.62, 4.794, 23.558], [6.733, 1.27, 19.02], [1.313, 5.025, 19.423], [4.184, 4.794, 22.029], [5.619, 1.294, 23.559], [2.766, 3.04, 21.546], [2.811, 1.296, 23.509], [3.923, 4.728, 19.85], [8.017, 3.048, 21.549], [1.482, 8.235, 19.365], [5.299, 10.045, 21.74], [6.173, 0.652, 15.54], [9.516, 2.795, 14.465], [3.377, 4.195, 14.615], [5.013, 1.044, 17.441], [1.442, 0.204, 13.576], [9.846, 9.974, 12.52], [5.68, 4.741, 16.037], [3.765, 3.237, 17.586], [6.824, 5.909, 13.586], [7.554, 7.818, 15.056], [0.138, 6.654, 15.172], [10.183, 5.464, 11.719], [2.784, 8.97, 14.779], [1.262, 2.941, 17.938], [5.519, 4.272, 13.972], [8.231, 9.694, 16.006], [7.537, 5.836, 16.116], [-0.112, 8.936, 15.53]]}, "notes_on_the_results": {"known_limit": "Where our DFT code holds a lanthanide's 4f shell in the core, it uses pslibrary's PAW files with an added f projector. That projector was set by agreement with VASP, so a repeat in VASP isn't wholly independent. "}, "run_times": ["melt and quench of 2 cells with the learned potential PET-MAD, 64 runs (162 atoms): 2,609 to 7,715 s each on 4 vCPUs (AMD EPYC, Intel Xeon).", "r²SCAN relaxation in our DFT code, 124 runs (162 atoms): 99 to 851 s each on 16 vCPUs (AMD EPYC, Intel Xeon).", "HSE06 single point in our DFT code, 4 runs (162 atoms): 441 to 795 s each on 16 vCPUs (AMD EPYC, Intel Xeon)."]}